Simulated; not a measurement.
{"formula": "Sr2AuTe", "space_group": "Cmcm", "property": "optical response and colour of a metal", "method": {"name": "r²SCAN+rVV10", "program": "dft", "known_error": "In our tests on 21 metals, its reflectance near 633 nm missed the measured one by 4 percentage points in the median, but by 19 to 28 in copper, TiN and AuAl₂, and in an earlier test by 38 in VN."}, "notes": ["The spectrum is that of independent particles, without local fields or spin–orbit coupling. The free electrons' damping isn't calculated, but taken as 0.1 eV. The transitions between bands are smeared by 0.1 eV, and their lifetimes, which would smooth peaks and dips, are left out.", "A reflectance is a flat surface's at normal incidence, and the colour is that of its mirror reflection in daylight. They and ε are means over polarisations. The film is free-standing and has that mean ε, and the sunlight is AM1.5G. The sphere is far smaller than the wavelength, and a value for a range is a mean over photon energy.", "r²SCAN+rVV10 puts the filled d bands of Au too high, so any transitions from them begin too low, in a true metal by some tenths of an eV.", "The lowest plasmon is taken as the first energy at which ε₁ rises through zero with an ε₂ under 2, or under 5 if that zero is sharp. The strongest peak of energy loss can lie far higher."], "values": {"unscreened_plasma_energy_of_free_electrons_eV": 2.92, "least_unscreened_plasma_energy_over_polarisations_eV": 0.81, "polarisation_of_plasmon_and_onset": "along c", "lowest_plasmon_eV": 1.41, "interband_onset_eV": null, "width_of_clear_window_above_plasmon_eV": 0.0, "reflectance_percent": {"450 nm": 34, "550 nm": 24, "633 nm": 19, "650 nm": 18}, "permittivity_at_633_nm": {"ε1": 6.1, "ε2": 2.2}, "interband_ε2": {"0.5 eV": 4.6, "0.75 eV": 3.0, "1 eV": 2.8, "1.25 eV": 2.3, "1.5 eV": 1.5, "2 eV": 2.2, "3 eV": 7.9, "5 eV": 5.3}, "colour_CIELAB": {"L*": 56, "a*": -3, "b*": -14, "C*": 14}, "sunlight_absorbed_by_an_opaque_piece_percent": 67, "daylight_through_a_10_nm_film_percent": 65, "width_of_hyperbolic_range_eV": 0.74, "absorption_of_a_small_sphere_in_water_um2_per_um3": {"400 to 700 nm": 9.9, "700 to 1350 nm": 16}, "mean_interband_ε2_from_800_to_2500_nm": 2.7}, "structure": {"cell": {"a": 4.525, "b": 25.039, "c": 4.711}, "sites": [["Sr", "4c", 0, 0.0601, 0.25], ["Sr", "4c", 0, 0.3232, 0.25], ["Au", "4c", 0, 0.4648, 0.25], ["Te", "4c", 0, 0.1893, 0.25]], "relaxed_in": "r²SCAN+rVV10", "starting_structure": "a calculated one from the Alexandria database"}, "ground_state": {"method": "r²SCAN+rVV10", "program": "dft", "energy_above_hull_meV_per_atom": 91, "magnetic_order": "none"}, "notes_on_the_results": {"notes": ["The free electrons' plasma energy is 2.92 eV (3.3 along a, 0.8 along b and 3.7 along c). The plasmon is given for light polarised along c, where the crystal conducts best. With the transitions between bands, the lowest plasmon lies at 1.41 eV, where that polarisation's ε₁ rises through zero and ε₂, with the free electrons' part, is 1.9. By axis, the lowest plasmons are: 1.47 eV along a, none under 8 eV (a zero at 0.18 eV is too damped) along b and 1.41 eV along c.", "Up to 8 eV, the mean ε₂ of the transitions between bands has local peaks of 9.0 at 2.8 eV and 6.3 at 6.5 eV. For light polarised along c, the ε₂ of the transitions between bands is already over 1 at 0.3 eV, the lowest energy that is looked at, so no onset is given. It is over 1 at the plasmon, so no clear window, in which it would stay under 1, opens there.", "At 633 nm, by axis, ε is 3.5 + 1.4i along a, 9.9 + 2.9i along b and 4.9 + 2.4i along c. Depending on the polarisation, it reflects 11% along a, 28% along b and 17% along c, a contrast of 17 points.", "Between 0.5 and 5 eV, a small sphere of it in water absorbs with its most prominent peak at 1.20 eV, where its cross-section for each volume is 34 μm² per μm³ and ε is −3.3 + 2.6i for the polarisation that absorbs most. By 5 eV that cross-section has risen further, to 49. The sphere's plasmon needs ε₁ near −3.5 and a small ε₂.", "From 0.53 eV to 1.27 eV the crystal is hyperbolic: ε₁ is negative for one polarisation and positive for another, and in both larger in size than ε₂. The loss matters least at 1.02 eV, where ε is −6.2 + 4.0i along a, 7.5 + 3.5i along b and −6.6 + 3.1i along c. Its lower end is set by the positive ε₁, and just beyond it ε is 6.6 + 6.6i along b. Its upper end is set by the negative ε₁, and just beyond it ε is −2.1 + 2.2i along a."]}, "run_times": {"this_property": ["r²SCAN+rVV10 single point with independent-particle optics (8 atoms, 240 k-points, 148 bands, k·p interpolation between the k-points): 2.2 min on 4 vCPUs (Intel Xeon)."]}}